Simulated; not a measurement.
{"formula": "Y4Rh7Sb6", "space_group": "Im-3m", "property": "electric field gradients and quadrupole couplings", "method": {"name": "r²SCAN", "program": "dft", "known_error": "In our tests on 74 crystals, 83 quadrupole couplings of various elements lay typically 10% from the measured ones, and within 25% four times in five, though small ones can be far off."}, "notes": ["The gradients are for atoms at rest. Vzz is the tensor's principal value of largest size. A coupling is the size of eQVzz/h, for the isotope's tabulated quadrupole moment Q (Stone, IAEA, INDC(NDS)-0833, 2021). A site's number counts its element's sites in the structure's order.", "Spin–orbit coupling is left out, which can move the gradients at and beside Sb. In our tests it moved some heavy elements' by next to nothing, and Bi's in Bi₂Se₃ by over half."], "caution": "Some of these results are doubtful; see the notes after them.", "structure": {"cell": {"a": 8.746}, "sites": [["Y", "8c", 0.25, 0.25, 0.25], ["Rh", "2a", 0, 0, 0], ["Rh", "12d", 0.25, 0, 0.5], ["Sb", "12e", 0.3185, 0, 0]], "relaxed_in": "r²SCAN", "starting_structure": "a calculated one from the Open Quantum Materials Database"}, "values": {"sites": {"Y": {"Vzz_1e21_V_per_m2": 12.4, "asymmetry": 0.0}, "Rh1": {"Vzz_1e21_V_per_m2": 0.0}, "Rh2": {"Vzz_1e21_V_per_m2": 0.6, "asymmetry": 0.0}, "Sb": {"Vzz_1e21_V_per_m2": 9.42, "asymmetry": 0.0, "Vzz_axis": "along ⟨100⟩ (towards a neighbouring Rh)", "isotope": "121Sb", "quadrupole_coupling_size_MHz": 124, "highest_NQR_line_MHz": 37.1}}}, "ground_state": {"method": "r²SCAN", "program": "dft", "energy_above_hull_meV_per_atom": 0, "magnetic_order": "none"}, "notes_on_the_results": {"notes": ["Among the atoms of Sb, Vzz lies along 3 different directions.", "By Löwdin's projections, Sb's p orbital along the axis of Vzz holds 1.11 electrons, and the two across it 1.20 each on average. These counts move charge from anions to cations, so they compare only between sites with like neighbours, and to about 0.03 electron. In our tests an imbalance of under 0.2 electron followed the gradient poorly.", "At Y and Rh2, a coarser mesh of k-points may change the gradient by up to a quarter, or by 0.04 × 10²¹ V/m² where it is small."]}, "run_times": {"this_property": ["r²SCAN single point with electric field gradients (17 atoms, 9×9×9 k-mesh): 6 s on 16 vCPUs (AMD EPYC).", "r²SCAN single point with electric field gradients (17 atoms, 7×7×7 k-mesh): 30 s on 4 vCPUs (Intel Xeon).", "r²SCAN single point (17 atoms, 7×7×7 k-mesh): 40 s on 4 vCPUs (Intel Xeon).", "Together these used 6.3 vCPU-minutes."]}}